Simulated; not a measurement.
{"step": "N• + H₂ → N–H + H", "site": "a dangling bond on N, backed by three Ga", "place": "0.8 Å into the GaN from interface 1, GaN(1-100) under SiO₂", "stack": "SiO₂ on GaN(1-100)", "series": ["the step X• + H₂ → X–H + H (X is the site's own atom), at the dangling bonds in a stack of SiO₂ on GaN(1-100)"], "model": "The clean cell has 269 atoms and is 12.7 × 10.4 Å in the plane. It repeats 13 Å of GaN and 12 Å of amorphous SiO₂, with no vacuum. In the plane the GaN has r²SCAN's lattice constant (a = 3.184 Å). The film is one small, fully bonded network of about 2.2 g/cm³, which stands in for the glass. Each face has seven Ga–O and seven N–Si bonds to the film. The cell is one of 48 networks that were annealed by switching bonds under a model of springs, with four H atoms on chosen sorts of site. The learned potential PET-MAD relaxed the lowest, and r²SCAN chose among eight for a low energy, a clean gap, a small field in the channel and a usual density. The cell was aged until 47 anneals and pushes with PET-MAD proposed nothing that r²SCAN put 0.01 eV lower. r²SCAN then relaxed its atoms and its period. A real interface has many local structures, and this is only one.", "method": "Plane-wave PAW DFT in our DFT code, with waves that fade out about a cutoff of 510 eV and end at 561, the one k-point (¼, ¼, ¼) and 0.01 eV of Gaussian smearing. A model of springs sketched routes for this step, with its possible partners and the sides from which they meet. PET-MAD and another learned potential followed those, and proposed 3 routes. The meta-GGA r²SCAN took a single point at each one's top, and relaxed the ends of each, with all atoms free in a fixed lattice. It ran a climbing-image nudged elastic band of five inner images on 2 of them, and the one with about the lowest top is given, with a preference for the named bonds and for low ends. The screened hybrid HSE06 then relaxed that route's ends and band again. The values in the double range-separated hybrid HISS and the long-range corrected hybrid LC-ωPBE are single points on HSE06's structures. The values in r²SCAN+rVV10 and the GGA RPBE are single points on r²SCAN's structures. The periodic images of each stage's fitted dipole are removed by this study's own model of layered dielectrics. Every functional's start, top and end were solved with a search for lower electronic states. This is one step at one site of one model, and another mechanism can be lower. The energies have no vibrations, tunnelling or temperature.", "known_errors": "Against 10 measured activation energies of H₂'s reaction with dangling bonds and of the H's loss, with zero-point terms, HSE06 was 0.35 eV off on average (16% of their size). That missed our marks, but beat predicting no change between like cases. The others' mean misses were: HISS 0.36 eV (17%), r²SCAN 0.39 eV (18%). At the Si and Ge of a channel, its barriers counted from H₂ in the gas were on average 0.33 eV too low (21%), and its energies to free an H atom 0.48 eV too high (18%). Some of the measured barriers count from H₂ dissolved in the oxide, which could move that first error by 0.1 eV (6%) either way. Those are all in Si, SiGe, SiC or SiO₂, and no other material's, passivant's or step's energy was checked. In 162 cases drawn at random, a wider search from another seed found a top over 0.1 eV lower in r²SCAN for 11, by up to 1.05 eV (65% of its barrier). In 124 cases, VASP's r²SCAN barrier on the same structures differed by 0.01 eV on average (0.9%). A site alone was relaxed once from the clean stack's structure, with no search for lower forms. ", "notes": ["In r²SCAN another route's end, with the products placed otherwise, lies 0.07 eV under this one's, so the barrier from there is that much higher."], "conventions": "The reaction energy is the end's less the start's. Each is this route's own local minimum, with the reactants or the products side by side, and their lowest form can lie well under it. Atoms keep their numbers in the clean stack, but for added ones and the site's own H, which follow those, and z runs across the layers. Each near atom is given in one periodic image, so a bond may cross the cell's edge. An IAO charge is an atom's charge in our DFT code's intrinsic atomic orbitals.", "bonds_in_HSE06": {"broken": ["H270–H271"], "formed": ["N158–H270"]}, "barrier_eV": {"HSE06": 0.07, "HISS": 0.17, "LC-ωPBE": 0.16, "r²SCAN": 0.07, "r²SCAN+rVV10": 0.06, "RPBE": 0.02}, "reverse_barrier_eV": {"HSE06": 0.56, "HISS": 0.65, "LC-ωPBE": 0.71, "r²SCAN": 0.45, "r²SCAN+rVV10": 0.46, "RPBE": 0.37}, "reaction_energy_eV": {"HSE06": -0.49, "HISS": -0.48, "LC-ωPBE": -0.56, "r²SCAN": -0.38, "r²SCAN+rVV10": -0.4, "RPBE": -0.35}, "eV over the neutral dangling bond alone and H₂ in the gas": {"start": {"HSE06": 0.28, "HISS": 0.22, "LC-ωPBE": 0.26, "r²SCAN": 0.19, "r²SCAN+rVV10": 0.07, "RPBE": 0.63}, "top": {"HSE06": 0.35, "HISS": 0.39, "LC-ωPBE": 0.42, "r²SCAN": 0.26, "r²SCAN+rVV10": 0.14, "RPBE": 0.65}, "end": {"HSE06": -0.21, "HISS": -0.26, "LC-ωPBE": -0.29, "r²SCAN": -0.19, "r²SCAN+rVV10": -0.32, "RPBE": 0.28}}, "eV over the neutral passivated site alone and a free H atom": {"start": {"HSE06": 0.73, "HISS": 0.68, "LC-ωPBE": 0.79, "r²SCAN": 0.44, "r²SCAN+rVV10": 0.37, "RPBE": 0.79}, "top": {"HSE06": 0.8, "HISS": 0.86, "LC-ωPBE": 0.94, "r²SCAN": 0.51, "r²SCAN+rVV10": 0.44, "RPBE": 0.8}, "end": {"HSE06": 0.24, "HISS": 0.21, "LC-ωPBE": 0.23, "r²SCAN": 0.06, "r²SCAN+rVV10": -0.02, "RPBE": 0.44}}, "reaction_energy_between_the_separated_parts_eV": {"HSE06": -0.45, "HISS": -0.47, "LC-ωPBE": -0.52, "r²SCAN": -0.25, "r²SCAN+rVV10": -0.3, "RPBE": -0.16}, "agreement_of_the_functionals": {"spread_of_the_barrier": "0.15 eV, where HSE06's barrier is 0.07 eV", "all_give_the_reaction_energy_one_sign": true}, "paths": {"HSE06": {"distance_along_it_angstrom": [0.0, 0.41, 0.58, 0.87, 1.27, 1.68, 2.09], "uncorrected_energy_eV": [0.0, 0.02, 0.04, 0.07, -0.37, -0.47, -0.49], "lengths_angstrom": {"N158–H270": [2.15, 1.94, 1.8, 1.51, 1.05, 1.03, 1.02], "H270–H271": [0.75, 0.75, 0.76, 0.8, 1.29, 1.62, 1.78]}}, "r²SCAN": {"distance_along_it_angstrom": [0.0, 0.41, 0.88, 1.16, 1.51, 1.8, 2.08], "uncorrected_energy_eV": [0.0, 0.02, 0.07, -0.18, -0.36, -0.38, -0.38], "lengths_angstrom": {"N158–H270": [2.14, 1.94, 1.51, 1.13, 1.04, 1.03, 1.03], "H270–H271": [0.75, 0.75, 0.81, 1.08, 1.49, 1.63, 1.74]}}}, "hydrogen's_vibrations_in_r²SCAN": {"moving_atoms_with_all_others_held": ["H270", "H271"], "harmonic_modes_per_cm": {"start": [276, 350, 423, 460, 566, 4270], "top": ["386i", 354, 386, 726, 743, 2958], "end": [283, 415, 635, 924, 961, 3168], "H₂ in the gas": [4437]}, "zero_point_energy_to_add_eV": {"barrier": {"H": -0.073, "D": -0.052}, "top_over_H₂_in_the_gas": {"H": 0.05, "D": 0.03}, "reverse_barrier": {"H": -0.075, "D": -0.053}, "reaction_energy": {"H": 0.002, "D": 0.002}}}, "rates": {"about": "Estimates as (kT/h) exp(−barrier/kT), with any zero-point term above, and with no entropy or tunnelling. They are for atoms that already lie as at that end, so the supply of a reactant isn't in them. A barrier under 0.15 eV has none, nor has a path with no top between its ends, or an end that is held or that lies over a dip. The isotope ratio is from the harmonic partition functions of the modes above. An error of 0.1 eV is a factor of 18 at 125 °C, and of 6 at 400 °C.", "reverse at 125 °C": {"log10_per_second": {"HSE06": 6.8, "HISS": 5.6, "LC-ωPBE": 4.9, "r²SCAN": 8.2, "r²SCAN+rVV10": 8.0, "RPBE": 9.2}, "spread_in_decades": 4.3, "rate_over_that_with_D_for_every_moving_H": 2.0}, "reverse at 400 °C": {"log10_per_second": {"HSE06": 9.5, "HISS": 8.8, "LC-ωPBE": 8.4, "r²SCAN": 10.3, "r²SCAN+rVV10": 10.3, "RPBE": 10.9}, "spread_in_decades": 2.5, "rate_over_that_with_D_for_every_moving_H": 1.7}}, "electrons_in_HSE06": {"gap of GaN, eV": 3.21, "start": {"iao_charges": {"H270": -0.01, "H271": 0.06, "N158": -0.58}, "hirshfeld_spins": {"N158": 0.74}, "localised orbitals over the valence edge of GaN": [{"eV": 2.15, "spin": "down", "filling": 0.0, "largest_shares": {"N158": 0.65}}]}, "top": {"iao_charges": {"H270": 0.06, "H271": 0.07, "N158": -0.66}, "hirshfeld_spins": {"N158": 0.57, "H271": 0.19}, "localised orbitals over the valence edge of GaN": [{"eV": 2.32, "spin": "down", "filling": 0.0, "largest_shares": {"N158": 0.47, "H271": 0.21, "H270": 0.09}}]}, "end": {"iao_charges": {"H270": 0.3, "H271": 0.03, "N158": -0.83}, "hirshfeld_spins": {"H271": 0.67}, "localised orbitals over the valence edge of GaN": [{"eV": 5.14, "spin": "down", "filling": 0.0, "largest_shares": {"H271": 0.27, "H270": 0.05}}]}}, "ends_in_HSE06": {"start": [{"atom": "H270", "bonds_angstrom": {"H271": 0.749}}, {"atom": "H271", "bonds_angstrom": {"H270": 0.749}}, {"atom": "N158", "bonds_angstrom": {"Ga157": 1.914, "Ga134": 1.92, "Ga141": 1.922}, "bond_angles_degrees": [114.5, 116.1, 118.2]}], "end": [{"atom": "H270", "bonds_angstrom": {"N158": 1.024}}, {"atom": "H271", "bonds_angstrom": {}}, {"atom": "N158", "bonds_angstrom": {"H270": 1.024, "Ga157": 1.934, "Ga134": 1.941, "Ga141": 1.943}, "bond_angles_degrees": [105.1, 108.2, 109.3, 109.9, 111.3, 112.7]}]}, "near_atoms_in_HSE06_angstrom": {"start": {"H271": [-0.12, -0.5, 0.14], "H270": [0.17, 0.09, -0.22], "N158": [0.33, -0.11, -2.35], "O225": [-2.44, -0.03, 0.78], "O249": [-0.82, -0.69, 2.46], "O243": [1.42, 1.41, 1.87], "O224": [2.66, -0.26, 0.32], "Si191": [-1.77, 0.55, 2.12], "O234": [-1.1, 1.94, 1.73], "O239": [0.14, -2.8, -0.58], "Si167": [0.36, 2.54, 1.41], "O227": [0.47, 2.89, -0.15], "Ga157": [0.31, -2.01, -2.18], "Si193": [2.36, 0.13, 1.86], "Ga134": [-1.33, 0.65, -2.95], "O241": [1.72, -1.13, 2.64], "Ga141": [1.96, 0.67, -2.99], "Si166": [0.33, -1.08, 3.47], "Ga159": [0.33, 3.24, -1.93], "N140": [-1.3, -2.6, -3.09], "N144": [1.95, -2.63, -3.03], "N123": [-1.29, 0.02, -4.82], "N124": [1.93, 0.01, -4.83]}, "top, those over 0.1 Å from the start": {"H271": [0.0, 0.0, 0.0], "H270": [0.2, 0.12, -0.77]}, "end, those over 0.1 Å from the start": {"H271": [0.06, -0.62, 0.41], "H270": [0.35, 0.2, -1.15], "N158": [0.33, -0.05, -2.14]}}, "other_routes_in_r²SCAN": ["It came to the given one's energies again."], "run_times": ["r²SCAN relaxation in our DFT code (269 atoms): 61 s on 16 vCPUs (AMD EPYC).", "r²SCAN single point with a search for lower states in our DFT code, 5 runs (268 to 270 atoms): 144 to 695 s each on 16 vCPUs (AMD EPYC, Intel Xeon, Intel Xeon 6975P-C).", "sketches of the reaction's routes from a model of springs: 3 s on 2 vCPUs (AMD EPYC).", "searches for saddles and their ends with a learned potential, and not DFT (270 atoms): 14 s on one shared H100.", "r²SCAN single point in our DFT code, 3 runs (270 atoms): 102 to 159 s each on 16 vCPUs (AMD EPYC, Intel Xeon).", "r²SCAN relaxation of a reaction's end in our DFT code, 6 runs (268 to 270 atoms): 223 to 740 s each on 16 vCPUs (AMD EPYC, Intel Xeon, Intel Xeon 6975P-C, Intel Xeon Platinum 8375C).", "search of the reaction's routes with the learned potential PET-MAD (270 atoms): 833 s on 16 vCPUs (AMD EPYC).", "r²SCAN elastic band in our DFT code, 2 runs (270 atoms): 1,999 to 2,353 s each on 32 vCPUs (AMD EPYC 9755).", "HSE06 relaxation in our DFT code (269 atoms): 459 s on 16 vCPUs (AMD EPYC).", "HSE06 single point with a search for lower states in our DFT code (269 atoms): 43 s on one H200.", "HSE06 relaxation of a reaction's end in our DFT code, 2 runs (270 atoms): 494 to 947 s each on 32 vCPUs (AMD EPYC 9755, Intel Xeon).", "HSE06 elastic band in our DFT code (270 atoms): 5,732 s on 60 vCPUs (AMD EPYC).", "HSE06 single point with a search for lower states in our DFT code, 4 runs (268 to 270 atoms): 46 to 49 s each on one H100.", "HSE06 relaxation of a reaction's end in our DFT code (268 atoms): 23 s on one H100.", "HISS single point with a search for lower states in our DFT code, 4 runs (268 to 270 atoms): 57 to 63 s each on one H100.", "HISS single point with a search for lower states in our DFT code (269 atoms): 66 s on one H200.", "RPBE single point with a search for lower states in our DFT code, 5 runs (268 to 270 atoms): 110 to 510 s each on 16 vCPUs (AMD EPYC, AMD EPYC 9755, Intel Xeon 6975P-C).", "r²SCAN+rVV10 single point with a search for lower states in our DFT code, 5 runs (268 to 270 atoms): 142 to 1,011 s each on 16 vCPUs (AMD EPYC, Intel Xeon).", "LC-ωPBE single point with a search for lower states in our DFT code, 4 runs (268 to 270 atoms): 87 to 101 s each on one H100.", "LC-ωPBE single point with a search for lower states in our DFT code (269 atoms): 87 s on one H200.", "r²SCAN displacements of hydrogen in our DFT code, 3 runs (270 atoms): 1,200 to 2,270 s each on 16 vCPUs (AMD EPYC 9755, Intel Xeon, Intel Xeon 6975P-C)."]}